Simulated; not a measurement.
{"material": "Ta₂Si on Cd₂SeTe(001)", "family": "metallic compounds on III–V and II–VI semiconductors", "design": {"semiconductor": "Cd2SeTe", "face": "(001)", "contact": "Ta2Si"}, "name": "Ta₂Si on Cd₂SeTe(001)", "semiconductor": "Cd2SeTe", "semiconductor_face": "(001)", "contact": "Ta2Si", "contact_structure": "CuAl₂ type", "contact_space_group": "I4/mcm", "spin": "none, so any magnetic order is left out", "terminating_element": null, "segregated_element": null, "method": "Periodic cells of alternating semiconductor and contact, each with two interfaces and its own orientation of the contact, which takes the strain. The learned potential PET-MAD chose each cell's endings and arrangement. Our DFT code then relaxed all but the semiconductor's middle in r²SCAN (PAW, 480 eV). A barrier joins r²SCAN's Fermi level to the bulk's HSE06 band edges through the electrostatic potential in that middle, with spin–orbit coupling in the valence edge. It and the interface energy are means of the cell's two interfaces. The interface energy is against the bulk semiconductor and the strained contact, whose strain energy is the learned potential's, at the chemical potentials given, which are in the middle of any range that is left free, and against the pure element for any added atoms. That with no reservoir has each cell at the potentials that favour it least, of those that the two crystals allow with the difference between the two mixed elements held as given. A relaxation has settled once its forces are under 0.12 eV/Å and the next step promises under 0.03 eV, or once they are under 0.35 eV/Å and two steps have gained under 0.03 eV.", "check_against_measurements": {"summary": "This method failed its comparison with measurements on such contacts. Against 47 published barriers of cleanly laid contacts on III–V crystals, nearly all pure metals and two on an antimony-covered face, it was 0.30 eV off (root mean square), and 0.19 eV too low on average. The difference between two contacts on one crystal was 0.22 eV off, which is worse than the 0.17 eV of predicting none, though the difference between two semiconductors under one metal did beat that. These compounds, the ordered alloys and interface energies are unchecked. So these values are this method's, and aren't known to be a real contact's.", "properties": {}}, "notes": ["with one cell, the barrier is that of the arrangement found, and another search could give a different one", "every interface is clean and at 0 K; the search lets the outer 3 to 4 Å of each crystal mix, which for a reactive metal can take up most or all of the contact, as that may be only 11 Å thick", "the search is short and can miss the lowest arrangement, and the barriers have no image lowering or band bending", "the k-mesh is shifted to leave out the zone's centre, so states at a band's very edge aren't sampled; a negative barrier means that the Fermi level lies in the band, and its size is rough", "VASP supplied the band edges' small steps from the k-mesh to the true extrema, and the spin–orbit shift", "the two mixed elements' chemical potentials differ as the energies of formation of CdSe and CdTe do, or as nearly as the contact allows", "Cd₂SeTe is an ordered crystal, which stands for the alloy with equal parts", "a parent compound's calculated gap is 0.2 to 0.4 eV too narrow, so this crystal's is probably narrower than the real alloy's", "the comparison with measurements above has no II–VI crystal; in a separate one, electron barriers on ZnS, ZnTe and CdTe were nearly 0.4 eV too low"], "caution": "Some of these results are doubtful; see the notes after them.", "electron_barrier_eV": -0.19, "hole_barrier_eV": 1.28, "hse06_band_gap_eV": 1.1, "interface_energy_J_per_m2": 0.86, "interface_energy_with_no_reservoir_J_per_m2": 1.77, "values_are": "means over the cells", "cells_without_a_result": 0, "barrier_standard_error_eV": 0.14, "barrier_standard_error_is": "from the 0.14 eV by which such a contact's cells usually scatter", "chemical_potentials_against_the_elements_eV": {"Cd": -0.55, "Se": -0.95, "Te": -0.55, "Ta": -0.46, "Si": -0.92}, "cells": [{"contact_face": "(001)", "contact_strains_percent": [3.2, 3.2], "area_angstrom2": 40.5, "formula": "Cd16Se13Si10Ta24Te8", "electron_barrier_eV": -0.19, "hole_barrier_eV": 1.28, "interface_energy_J_per_m2": 0.86, "k_mesh": [4, 4, 1], "largest_force_eV_per_angstrom": 0.055, "relaxation_settled": true, "thickest_mixed_layer_angstrom": 0.0, "contact_atoms": 34, "contact_atoms_over_3.6_angstrom_from_the_semiconductors": 25, "structure_from_the_learned_potential": {"lattice_angstrom": [[4.5, 4.501, 0.0], [-4.5, 4.501, 0.0], [1.317, 2.244, 41.744]], "species": ["Ta", "Ta", "Ta", "Ta", "Si", "Si", "Ta", "Ta", "Ta", "Ta", "Se", "Se", "Se", "Cd", "Cd", "Te", "Te", "Cd", "Cd", "Se", "Se", "Cd", "Cd", "Te", "Te", "Cd", "Cd", "Se", "Se", "Cd", "Cd", "Te", "Te", "Cd", "Cd", "Se", "Se", "Cd", "Cd", "Te", "Te", "Cd", "Cd", "Se", "Se", "Se", "Se", "Ta", "Ta", "Ta", "Ta", "Si", "Si", "Ta", "Ta", "Ta", "Ta", "Si", "Si", "Ta", "Ta", "Ta", "Ta", "Si", "Si", "Ta", "Ta", "Ta", "Ta", "Si", "Si"], "cartesian_positions_angstrom": [[1.656, 2.569, -18.373], [1.658, 5.48, -18.359], [-4.291, 4.031, -18.352], [-1.402, 4.028, -18.36], [-0.588, 6.278, -17.061], [-0.601, 1.767, -17.049], [0.222, 4.03, -16.021], [3.079, 3.986, -15.97], [-2.854, 2.673, -15.945], [-2.834, 5.547, -15.911], [1.627, 5.306, -14.189], [-4.259, 4.157, -14.136], [-1.353, 3.962, -14.124], [2.25, 2.341, -13.346], [-2.258, 2.303, -11.891], [0.31, 2.243, -11.006], [-0.317, 6.758, -10.968], [-0.002, 4.49, -9.281], [-0.001, 9.007, -9.263], [2.244, 4.522, -7.815], [-2.251, 4.48, -7.813], [-2.25, 6.751, -6.324], [2.25, 6.751, -6.324], [0.0, 6.751, -4.631], [0.0, 2.25, -4.631], [0.0, 0.0, -2.94], [0.0, 4.501, -2.94], [2.25, 4.501, -1.47], [-2.25, 4.501, -1.47], [-2.25, 6.751, 0.0], [2.25, 6.751, 0.0], [0.0, 6.751, 1.693], [0.0, 2.25, 1.693], [0.0, 0.0, 3.384], [0.0, 4.501, 3.384], [2.25, 4.501, 4.854], [-2.25, 4.501, 4.854], [-2.25, 6.751, 6.324], [2.25, 6.751, 6.324], [-0.005, 6.686, 8.011], [0.006, 2.19, 8.076], [-0.148, 4.454, 9.756], [-4.329, 4.36, 9.753], [-2.254, 4.568, 11.458], [3.123, 3.077, 11.855], [1.306, 5.72, 11.724], [-0.249, 1.938, 11.851], [-1.587, 3.272, 13.584], [1.574, 1.732, 13.548], [2.953, 4.868, 13.636], [-0.049, 6.309, 13.709], [0.714, 3.981, 14.723], [0.715, 8.551, 14.739], [-1.517, 4.813, 16.016], [-0.067, 1.767, 16.024], [1.545, 6.264, 16.034], [2.978, 3.212, 16.035], [0.726, 8.52, 17.236], [0.724, 4.019, 17.228], [-0.089, 6.269, 18.482], [2.975, 4.823, 18.483], [1.525, 1.769, 18.478], [-1.523, 3.211, 18.477], [0.723, 4.017, 19.704], [0.724, 8.519, 19.703], [-0.085, 1.768, 20.929], [-1.524, 4.821, 20.928], [1.53, 6.268, 20.925], [2.976, 3.208, 20.935], [0.727, 8.524, 22.171], [0.72, 4.021, 22.178]]}, "structure_relaxed_in_r2scan": {"lattice_angstrom": [[4.5, 4.501, 0.0], [-4.5, 4.501, 0.0], [1.319, 2.287, 41.787]], "species": ["Ta", "Ta", "Ta", "Ta", "Si", "Si", "Ta", "Ta", "Ta", "Ta", "Se", "Se", "Se", "Cd", "Cd", "Te", "Te", "Cd", "Cd", "Se", "Se", "Cd", "Cd", "Te", "Te", "Cd", "Cd", "Se", "Se", "Cd", "Cd", "Te", "Te", "Cd", "Cd", "Se", "Se", "Cd", "Cd", "Te", "Te", "Cd", "Cd", "Se", "Se", "Se", "Se", "Ta", "Ta", "Ta", "Ta", "Si", "Si", "Ta", "Ta", "Ta", "Ta", "Si", "Si", "Ta", "Ta", "Ta", "Ta", "Si", "Si", "Ta", "Ta", "Ta", "Ta", "Si", "Si"], "cartesian_positions_angstrom": [[1.686, 2.506, -18.404], [1.679, 5.461, -18.387], [-4.288, 4.008, -18.367], [-1.343, 3.993, -18.374], [-0.563, 6.252, -17.078], [-0.576, 1.742, -17.065], [0.226, 3.994, -16.011], [3.085, 3.951, -15.989], [-2.825, 2.697, -15.941], [-2.81, 5.604, -15.896], [1.664, 5.316, -14.238], [-4.261, 4.163, -14.15], [-1.335, 4.027, -14.099], [2.114, 2.374, -13.326], [-2.265, 2.336, -11.975], [0.261, 2.241, -10.94], [-0.301, 6.764, -10.958], [-0.004, 4.517, -9.265], [-0.007, 8.98, -9.234], [2.238, 4.52, -7.782], [-2.251, 4.484, -7.784], [-2.25, 6.751, -6.324], [2.25, 6.751, -6.324], [0.0, 6.751, -4.631], [0.0, 2.25, -4.631], [0.0, 0.0, -2.94], [0.0, 4.501, -2.94], [2.25, 4.501, -1.47], [-2.25, 4.501, -1.47], [-2.25, 6.751, 0.0], [2.25, 6.751, 0.0], [0.0, 6.751, 1.693], [0.0, 2.25, 1.693], [0.0, 0.0, 3.384], [0.0, 4.501, 3.384], [2.25, 4.501, 4.854], [-2.25, 4.501, 4.854], [-2.25, 6.751, 6.324], [2.25, 6.751, 6.324], [-0.015, 6.62, 7.997], [-0.009, 2.142, 8.058], [-0.211, 4.36, 9.787], [-4.413, 4.308, 9.744], [-2.344, 4.511, 11.427], [3.113, 3.054, 11.873], [1.281, 5.627, 11.616], [-0.269, 1.941, 11.902], [-1.522, 3.398, 13.588], [1.592, 1.723, 13.57], [2.955, 4.884, 13.617], [0.039, 6.314, 13.636], [0.753, 3.99, 14.735], [0.731, 8.562, 14.743], [-1.5, 4.816, 16.026], [-0.031, 1.787, 16.043], [1.544, 6.262, 16.008], [3.022, 3.257, 16.054], [0.776, 8.55, 17.249], [0.753, 4.052, 17.242], [-0.01, 6.324, 18.48], [3.01, 4.833, 18.483], [1.548, 1.818, 18.487], [-1.471, 3.263, 18.514], [0.757, 4.066, 19.723], [0.763, 8.559, 19.722], [-0.016, 1.818, 20.96], [-1.498, 4.828, 20.969], [1.527, 6.313, 20.977], [3.0, 3.26, 20.925], [0.752, 8.558, 22.2], [0.75, 4.044, 22.204]]}}], "notes_on_the_results": {"notes": ["in cell 1 the two interfaces together are rich in the semiconductor's anions, as the search could choose among a face's endings and add atoms; a real contact with fewer to draw on could have another barrier", "at electron barriers under 0.14 eV the Fermi level is inside r²SCAN's own conduction band, whose electrons may hold the barrier up", "the search could add or remove atoms at the chemical potentials given, as if from a reservoir, and the interface energy includes what that gained; had the two crystals been their only source, with pure elements left over or the alloy's proportions shifted, the same cells would give 1.77 J/m², or less if those elements reacted in turn", "along (001) this ordered alloy is a stack of pure planes, and the search tried only three of each face's four endings, so which parent compound's layer meets the contact, and a surplus of up to a plane, may come from that limit or from only a slight preference"]}, "run_times": ["structure search with the learned potential PET-MAD, 2 runs (71 to 140 atoms): 414 to 874 s each on 16 vCPUs (AMD EPYC).", "r²SCAN relaxation in our DFT code (71 atoms): 123 s on 16 vCPUs (AMD EPYC).", "r²SCAN single point in our DFT code (71 atoms): 363 s on 16 vCPUs (Intel Xeon)."]}